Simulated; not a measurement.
{"formula": "Sr4RhTaO8", "space_group": "Cmmm", "property": "point defect", "of": {"defect": "Co on Rh's site"}, "method": {"name": "r²SCAN supercell at one k-point, searched from several starting structures in PBEsol, corrected for its size, and set against HSE06's band edges", "program": "VASP 6.6.1, with our DFT code for the band edges and the permittivity, and pydefect 0.10.1 for the correction", "known_error": "Twenty-nine levels of Ti to Cu, nearly all in tetrahedral semiconductors, were 0.2 eV from measured ones on average, but both in gaps of over 3.5 eV were 0.8 too high; formation energies were 0.5 eV off for Schottky and Frenkel pairs, nearly all in halides, and a like calculation of neutral oxygen vacancies was 0.8 eV off."}, "notes": ["Charges from +2 to −2 were calculated, in a supercell of 84 atoms whose images lie 11.1 Å apart. There, at one mean-value k-point, away from Γ, VASP relaxed 25 defect structures with PBEsol, and then, with r²SCAN, the best at each charge that the defect held. A relaxation stops, often at its first step in the second functional, once it is predicted to gain under 4 meV more in the first or 8 meV in the second, and that gain is counted. One that runs out of steps may have up to 50 meV left. The size correction (after Kumagai and Oba) uses a static permittivity of 13 to 21 by axis.", "An electron that might trap itself beside it wasn't sought. Only the nearest neighbours are listed, so longer bonds may be left out.", "The remaining notes are on the crystal's structure and ground state.", "In our tests on compounds of Rh, Ir, Pd, Pt or Au with oxygen or a halogen, the gap in r²SCAN was typically 30 to 50% narrower than HSE06's, which may itself be too wide."], "caution": "Some of these results are doubtful; see the notes after them.", "values": {"stable_charges": null, "transition_levels": null, "formation_energy_with_fermi_level_at_valence_band_top_eV": null, "formation_energy_with_fermi_level_in_mid_gap_eV": null}, "structure": {"cell": {"a": 5.574, "b": 12.697, "c": 5.568}, "sites": [["Sr", "4i", 0, 0.3524, 0], ["Sr", "4j", 0, 0.1453, 0.5], ["Rh", "2a", 0, 0, 0], ["Ta", "2c", 0.5, 0, 0.5], ["O", "4i", 0, 0.1642, 0], ["O", "4j", 0, 0.34, 0.5], ["O", "8o", 0.2529, 0, 0.2539]], "relaxed_in": "r²SCAN", "starting_structure": "a guess, made by putting other elements into another crystal's structure, and relaxing or resizing it with learned potentials"}, "ground_state": {"method": "r²SCAN", "program": "our DFT code", "energy_above_hull_meV_per_atom": 0, "magnetic_order": "none"}, "notes_on_the_results": {"notes": ["The band edges are HSE06's, by our DFT code, 3.5 eV apart. Aligned by the mean electrostatic potential, HSE06's valence-band top lies 0.96 eV below r²SCAN's, and its conduction-band bottom 0.68 eV above r²SCAN's, whose gap is 1.86 eV with the supercell's settings. These values leave out spin–orbit coupling, which hardly changes the ground state's gap. Unless it is said below, a deep level stays put while those edges move, so its depth changes by that edge's shift.", "The defect's levels aren't settled, since at a charge of +1 a run didn't finish or didn't settle.", "The study goes on without counting those runs of the defect, so none of the numbers below is settled. As the Fermi level rises through the gap, the defect's charge goes from +1 to 0, then −1, then −2. (+1/0) lies 0.04 eV above the valence-band top and 3.46 eV below the conduction-band bottom: its hole traps itself on a single Co (one with 6 O neighbours). That comes from the closed shell's own orbital, counted from the band edge, which avoids the self-interaction that spreads such a carrier. This level moves with that edge, so HSE06's shift is no part of its depth. (0/−1) lies 1.81 eV above the valence-band top and 1.68 eV below the conduction-band bottom. (−1/−2) lies 3.40 eV above the valence-band top and 0.10 eV below the conduction-band bottom.", "At a charge of 0, it has 6 O at 1.92 to 2.01 Å, where Rh had 6 O at 2.00 to 2.09 Å. At a charge of −1, with three unpaired electrons and 88% of the atoms' spin on one Co, it has 6 O at 2.02 to 2.13 Å, where Rh had 6 O at 2.00 to 2.09 Å. At a charge of −2, with two unpaired electrons and 83% of the atoms' spin on one Co, it has 6 O at 2.01 to 2.23 Å, where Rh had 6 O at 2.00 to 2.09 Å. At a charge of +1 the defect has the trapped hole. 70% of its orbital is on one Co, with 22% in all on two O nearby. The Co's 6 bonds to O, of 1.92 to 2.01 Å, shorten by between 0.01 and 0.11 Å.", "Formation energy, not settled: 0.08 eV with the Fermi level in mid-gap (0.05 eV at the valence-band top and −1.70 eV at the conduction-band bottom), under the conditions of growth that favour the defect most, with chemical potentials, counted from the elements at 0 K, of −2.42 eV for Co and −1.60 eV for Rh, in equilibrium with solid Sr₄CoTaO₈ (structure by analogy). Where the energy is below zero, the defect would form until it had moved the Fermi level.", "At a charge of +1 at least one starting structure didn't settle, or rearranged the whole cell, and is left out. Where Co has a partly filled d or f shell, its levels are less sure, since r²SCAN misplaces such a shell. That near the conduction-band bottom, and at so high a charge, (−1/−2) may not lie in the gap at all, given the error of the correction for the cell's size.", "These further numbers aren't settled. The distortion that traps the hole costs 0.65 eV, so that its light would peak at 2.82 eV."]}, "run_times": {"this_property": ["Our DFT code, r²SCAN single point (14 atoms, 48 k-points): 13 s on 4 vCPUs (Intel Xeon).", "Our DFT code, HSE06 single point with band energies (14 atoms, 48 k-points, bands at 3 k-points): 2.2 min on 16 vCPUs (Intel Xeon).", "Our DFT code, r²SCAN single point with band energies (14 atoms, 162 k-points, bands at 4 k-points): 22 s on 4 vCPUs (Intel Xeon).", "Our DFT code, r²SCAN DFPT Γ-point phonons, permittivity and Born charges with their ground state (14 atoms, 96 k-points, further k-points of its own for the field's response): 52 s on 16 vCPUs (AMD EPYC).", "pydefect, finite-size charge corrections, 28 runs: 2 to 5 s each on 4 vCPUs, summing to 73 s.", "Its runs, timed or not, include those on the perfect crystal, and any on an element, but not those behind its hull of competing phases."]}}